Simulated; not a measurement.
{"formula": "Nb5Pt4Zn", "space_group": "P4/mmm", "property": "plasma frequency and Fermi velocity", "method": {"name": "r²SCAN", "program": "The DFT code and BoltzTraP2 26.3.1", "known_error": "In our tests on 28 metals, its plasma frequencies missed the measured ones by 13% in the median and were mostly too high, most of all in the magnets Fe and FeSn, at 1.7 and 2.6 times the measured."}, "notes": ["BoltzTraP2 interpolated the bands from 884 irreducible k-points. The sums over the Fermi surface are at 300 K, without spin–orbit coupling. The plasma frequency is Drude's, unscreened. All electrons are taken to have one mean free path λ, which isn't calculated. Correlations that make electrons heavier are left out."], "values": {"plasma_frequency_eV": 5.64, "rms_fermi_velocity_1e5_m_per_s": 6.27, "resistivity_times_mean_free_path_1e-16_ohm_m2": 10.5, "lowest_plasma_frequency_eV": 3.64, "highest_plasma_frequency_eV": 6.41, "resistivity_times_mean_free_path_along_best_axis_1e-16_ohm_m2": 8.36, "resistivity_times_mean_free_path_along_worst_axis_1e-16_ohm_m2": 21.2}, "structure": {"cell": {"a": 2.807, "c": 20.407}, "sites": [["Nb", "1a", 0, 0, 0], ["Nb", "2g", 0, 0, 0.2015], ["Nb", "2g", 0, 0, 0.4031], ["Pt", "2h", 0.5, 0.5, 0.1008], ["Pt", "2h", 0.5, 0.5, 0.3013], ["Zn", "1d", 0.5, 0.5, 0.5]], "relaxed_in": "r²SCAN", "starting_structure": "a calculated one from the Alexandria database"}, "ground_state": {"method": "r²SCAN", "program": "dft", "energy_above_hull_meV_per_atom": 36, "magnetic_order": "none"}, "notes_on_the_results": {"notes": ["The plasma frequency is 6.41 eV in the ab plane and 3.64 along c, with a root mean square of 5.64. On their own k-mesh, these sums have 0.50 states per eV and atom at the Fermi level.", "The resistivity times λ is 8.36 × 10⁻¹⁶ Ω m² in the ab plane and 21.2 along c, with a harmonic mean of 10.5."]}, "run_times": {"this_property": ["r²SCAN single point with band energies (10 atoms, 288 k-points, bands at 77 k-points): 23 s on 4 vCPUs (AMD EPYC).", "r²SCAN single point with band energies, 6 runs (10 atoms, 288 k-points): from 11 s (bands at 155 k-points) to 20 s (bands at 884 k-points) on 16 vCPUs (AMD EPYC), summing to 1.7 min.", "BoltzTraP2, band interpolation and Boltzmann transport, 4 runs (10 atoms, 14 bands): from 9 s (77 irreducible k-points) to 23 s (884 irreducible k-points) on 4 vCPUs (AMD EPYC), summing to 55 s.", "Together these used 32 vCPU-minutes."]}}